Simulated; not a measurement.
{"material": "amorphous SiO₂/largely crystalline HfO₂ with an oxide layer of 75% Yb and 25% Be", "family": "dipole layers between amorphous silica and largely crystalline hafnia", "design": {"dopant": "Be", "codopant": "Yb", "share": 75}, "added_cations_1e14_per_cm2": {"Be": 1.81, "Yb": 5.44}, "method": "Learned potentials made this structure. NEP89 quenched the two films, and PET-MAD relaxed them, and then, with every mass set to 25 u, melted the middle of the stack at 5000 K, held it at 3200 K for 4.5 ps, cooled it to 1400 K in 9 ps and then to 100 K, and relaxed it. r²SCAN in VASP at 420 eV (PAW, Γ point, dipole correction) then relaxed it for up to 12 steps, towards 0.12 eV/Å. Atoms tagged 0 stayed where the potentials put them, and those tagged 2 moved as one body. A threshold shift is the vacuum step of a blank, which is the same stack with a layer of HfO₂, less this stack's. The learned potential is poor for open 4f shells, so it melted Lu in place of Yb, and only the DFT relaxation tells the two apart. There Yb is trivalent, with its 4f electrons held in the core, so their levels are left out of the gap. Our DFT code has no PAW file of Eu, Gd or Yb with 4f in the core, so VASP calculated these cells. The undoped ones are our DFT code's.", "check_against_measurements": "This method missed its check: for six elements, differences between mean shifts were 0.32 V off, where 0.25 was allowed and predicting no change gives 0.44. That supports a large change's direction, and not its size. The other quantities are unchecked. No measured shift was compared for Be. No measured shift was compared for Yb.", "limits": "There is no silicon channel, gate metal or fixed charge, and the layer was put at the interface by hand. The potentials have no explicit long-range electrostatics. PET-MAD's energies favour large dipoles more than r²SCAN's do, so it probably exaggerates differences between layers. The slab's free faces can set its gap. The melt's height is fixed by an assumed volume for each oxide, which the added thickness mostly repeats.", "note": "This is one small glass. Its step scatters from glass to glass by 0.6 to 1.2 V, depending on the layer, so only the mean of many is a prediction. A state's shares are of its weight inside VASP's PAW spheres, and another division would give other shares.", "zero_of_the_shifts": "The blank only adds HfO₂ to HfO₂, which should shift nothing, yet its vacuum step lies 0.26 ± 0.05 V from that of the stack with no layer, for an unknown cause. So the zero of these shifts is unsure by about that much, and those from the blank were mostly more negative than the measured ones.", "threshold_shift_of_all_cells_V": {"mean": -0.31, "standard_error": 0.082, "cells": 125, "mean_from_the_stack_with_no_layer": -0.051}, "r2SCAN": {"vacuum_step_hafnia_less_silica_eV": -2.03, "slab_gap_eV": 3.614, "highest_filled_state_shares": {"O": 0.85, "Si": 0.0, "Hf": 0.01, "Yb": 0.14, "Be": 0.0}, "lowest_empty_state_shares": {"O": 0.14, "Si": 0.0, "Hf": 0.86, "Yb": 0.0, "Be": 0.0}, "threshold_shift_V": 0.459, "largest_force_left_eV_per_angstrom": 0.117, "dopants": {"Be": {"effective_coordination_number": 2.93, "oxygen_bond_angstrom": 1.546, "share_of_its_oxygens_on_Si": 0.5, "share_of_its_oxygens_on_Hf": 0.33}, "Yb": {"effective_coordination_number": 4.62, "oxygen_bond_angstrom": 2.174, "share_of_its_oxygens_on_Si": 0.38, "share_of_its_oxygens_on_Hf": 0.52}}, "Si_O_Si_bridges": 43, "oxygens_on_one_Si": 10, "O_O_bonds": 0}, "structure_from_the_learned_potentials": {"cell_angstrom": [10.5, 10.5, 29.0], "elements": "O Si Si O O Si Si O O Si O O O O O O Si Si O O O O O Si O O O O O Si O O Si Si Si O O O O O Si O Si O O Si O Si O O O O O O Si Si Si O Si O Si O O O O O Si Si Si O O O O O O O Hf O O Hf Hf O Hf O Hf O O Hf O O O Hf O O Hf O Hf O O Hf O O O O Hf O O O Hf Hf O O O Hf O Hf O Hf O O O Hf O Hf O Hf O O O Hf O O Hf O O Hf O Hf O O O Hf O O Yb O Yb O O O O Yb Yb O O O O Yb Be Yb Be O O", "tags": "0111011010010010000011001111000001011000110100110100011000110100110110001221211212112121121222211112112222122112222121112112211212111221221121221111111111111111111", "positions_angstrom": [[3.617, 1.126, 7.542], [10.344, 2.181, 16.053], [8.431, 0.992, 11.601], [7.641, 0.451, 10.256], [2.63, 7.328, 5.715], [5.839, 5.823, 12.581], [3.02, 2.149, 11.603], [6.095, 4.151, 5.952], [8.643, 4.929, 10.977], [1.507, 3.139, 6.338], [9.418, 0.23, 6.169], [1.909, 8.252, 10.166], [2.141, 4.634, 6.099], [0.182, 6.115, 6.161], [6.181, 2.854, 10.266], [10.441, 2.784, 6.005], [6.279, 2.517, 6.142], [1.749, 6.162, 6.491], [7.219, 9.412, 7.02], [8.988, 1.961, 8.092], [7.369, 1.962, 12.391], [0.01, 3.635, 15.354], [2.459, 2.173, 5.441], [8.832, 9.543, 7.121], [6.028, 4.201, 12.506], [4.256, 8.498, 11.177], [9.638, 6.957, 11.589], [2.78, 6.401, 11.749], [9.32, 8.074, 6.725], [2.61, 7.685, 8.81], [4.846, 8.746, 6.482], [6.202, 2.205, 7.741], [6.778, 5.261, 6.942], [8.688, 5.834, 12.384], [9.443, 6.507, 7.097], [9.715, 1.474, 10.629], [8.672, 2.19, 16.331], [1.699, 2.822, 7.933], [9.465, 6.393, 8.728], [7.808, 2.2, 5.69], [1.842, 5.08, 11.772], [5.716, 6.386, 11.04], [3.26, 8.761, 6.258], [0.759, 5.216, 10.528], [5.09, 1.649, 5.426], [9.194, 1.832, 6.467], [2.915, 1.631, 10.045], [2.73, 8.011, 11.573], [9.324, 9.931, 8.62], [7.315, 6.42, 12.996], [3.969, 6.852, 9.124], [2.619, 8.9, 7.736], [6.53, 4.688, 8.442], [9.112, 0.094, 12.77], [6.004, 2.741, 11.855], [3.077, 2.262, 8.569], [6.088, 8.315, 7.388], [6.265, 6.781, 6.898], [9.803, 5.905, 10.274], [2.002, 1.324, 12.517], [3.602, 1.123, 5.911], [4.581, 2.013, 12.153], [8.343, 5.433, 6.598], [1.749, 6.509, 8.098], [9.222, 4.956, 13.664], [1.286, 5.021, 13.281], [5.746, 3.326, 8.819], [8.941, 0.862, 9.295], [5.074, 7.537, 10.121], [5.972, 8.356, 9.021], [3.092, 10.142, 5.408], [4.138, 3.494, 8.669], [0.746, 1.91, 17.431], [0.287, 8.008, 21.568], [0.336, 9.759, 23.523], [1.164, 9.852, 19.588], [1.702, 9.757, 22.048], [3.631, 0.952, 17.784], [4.17, 2.808, 19.428], [6.95, 2.75, 22.067], [0.221, 7.866, 19.476], [5.539, 1.005, 21.578], [2.791, 2.933, 17.828], [1.506, 2.717, 19.847], [9.542, 4.502, 23.159], [6.215, 0.595, 14.758], [8.394, 9.755, 23.588], [0.122, 4.484, 19.388], [3.396, 2.918, 15.905], [8.062, 4.5, 21.78], [9.439, 2.823, 19.813], [6.95, 6.252, 22.066], [3.137, 9.755, 23.583], [8.396, 6.255, 23.588], [1.701, 2.756, 22.046], [6.624, 9.792, 19.87], [5.231, 8.005, 19.475], [2.781, 6.213, 16.021], [6.581, 7.912, 17.975], [6.954, 9.752, 22.062], [1.352, 7.845, 17.842], [4.062, 9.738, 19.628], [5.58, 2.751, 23.539], [5.535, 4.5, 21.58], [1.7, 6.257, 22.048], [2.816, 8.008, 21.764], [9.499, 6.17, 19.628], [8.065, 8.002, 21.775], [9.54, 8.004, 23.158], [5.338, 4.543, 19.44], [3.93, 7.997, 17.825], [5.536, 7.996, 21.58], [8.395, 2.75, 23.592], [9.542, 1.004, 23.157], [5.581, 6.249, 23.539], [2.709, 9.545, 17.806], [0.285, 4.506, 21.567], [5.118, 0.966, 19.458], [8.264, 9.302, 16.117], [6.825, 4.53, 18.066], [0.338, 2.757, 23.524], [7.999, 2.689, 18.405], [6.662, 2.702, 19.944], [4.284, 4.505, 23.161], [5.58, 9.753, 23.53], [2.767, 6.243, 18.063], [1.489, 6.234, 19.905], [2.819, 1.005, 21.762], [9.027, 8.367, 18.621], [4.284, 8.004, 23.161], [10.318, 8.156, 14.863], [6.686, 6.274, 19.967], [0.186, 1.2, 19.445], [2.815, 4.509, 21.764], [0.336, 6.255, 23.525], [7.668, 9.686, 18.006], [0.29, 1.01, 21.566], [4.285, 1.004, 23.159], [4.165, 6.236, 19.647], [8.946, 0.694, 18.596], [8.067, 1.003, 21.772], [7.981, 6.327, 18.296], [3.138, 2.756, 23.575], [3.138, 6.258, 23.58], [4.307, 4.83, 15.402], [6.217, 3.716, 15.547], [8.26, 4.495, 15.642], [9.195, 4.359, 17.823], [4.121, 4.639, 17.698], [2.07, 8.692, 12.88], [1.522, 4.557, 17.945], [0.779, 10.422, 13.355], [5.279, 1.804, 16.003], [10.486, 0.963, 15.018], [8.48, 6.551, 16.315], [2.729, 3.755, 11.526], [6.418, 1.1, 17.82], [8.199, 0.401, 14.767], [9.074, 7.947, 15.713], [1.819, 7.761, 14.941], [0.155, 4.461, 14.056], [2.38, 9.543, 15.891], [4.785, 6.09, 13.736]]}, "structure_after_r2SCAN": {"cell_angstrom": [10.5, 10.5, 29.0], "elements": "O Si Si O O Si Si O O Si O O O O O O Si Si O O O O O Si O O O O O Si O O Si Si Si O O O O O Si O Si O O Si O Si O O O O O O Si Si Si O Si O Si O O O O O Si Si Si O O O O O O O Hf O O Hf Hf O Hf O Hf O O Hf O O O Hf O O Hf O Hf O O Hf O O O O Hf O O O Hf Hf O O O Hf O Hf O Hf O O O Hf O Hf O Hf O O O Hf O O Hf O O Hf O Hf O O O Hf O O Yb O Yb O O O O Yb Yb O O O O Yb Be Yb Be O O", "tags": "0111011010010010000011001111000001011000110100110100011000110100110110001221211212112121121222211112112222122112222121112112211212111221221121221111111111111111111", "positions_angstrom": [[3.617, 1.126, 7.542], [10.255, 2.434, 15.892], [8.416, 1.014, 11.55], [7.615, 0.472, 10.223], [2.63, 7.328, 5.715], [5.862, 5.883, 12.499], [3.02, 2.168, 11.606], [6.095, 4.151, 5.952], [8.64, 4.973, 10.942], [1.507, 3.139, 6.338], [9.418, 0.23, 6.169], [1.918, 8.287, 10.154], [2.141, 4.634, 6.099], [0.182, 6.115, 6.161], [6.19, 2.858, 10.268], [10.441, 2.784, 6.005], [6.279, 2.517, 6.142], [1.749, 6.162, 6.491], [7.219, 9.412, 7.02], [8.988, 1.961, 8.092], [7.375, 1.988, 12.394], [0.006, 3.897, 15.304], [2.459, 2.173, 5.441], [8.832, 9.543, 7.121], [6.072, 4.26, 12.477], [4.279, 8.511, 11.17], [9.657, 7.015, 11.512], [2.805, 6.43, 11.686], [9.32, 8.074, 6.725], [2.61, 7.685, 8.81], [4.846, 8.746, 6.482], [6.202, 2.205, 7.741], [6.778, 5.261, 6.942], [8.681, 5.932, 12.304], [9.443, 6.507, 7.097], [9.7, 1.499, 10.601], [8.573, 2.486, 16.141], [1.699, 2.822, 7.933], [9.465, 6.393, 8.728], [7.808, 2.2, 5.69], [1.864, 5.116, 11.729], [5.76, 6.382, 10.954], [3.26, 8.761, 6.258], [0.775, 5.221, 10.494], [5.09, 1.649, 5.426], [9.194, 1.832, 6.467], [2.938, 1.639, 10.053], [2.744, 8.044, 11.555], [9.324, 9.931, 8.62], [7.316, 6.517, 12.933], [3.969, 6.852, 9.124], [2.619, 8.9, 7.736], [6.53, 4.688, 8.442], [9.068, 0.109, 12.712], [6.002, 2.787, 11.852], [3.077, 2.262, 8.569], [6.088, 8.315, 7.388], [6.265, 6.781, 6.898], [9.828, 5.914, 10.24], [2.013, 1.336, 12.521], [3.602, 1.123, 5.911], [4.584, 2.077, 12.181], [8.343, 5.433, 6.598], [1.749, 6.509, 8.098], [9.211, 5.081, 13.587], [1.296, 5.128, 13.231], [5.746, 3.326, 8.819], [8.933, 0.862, 9.275], [5.074, 7.549, 10.102], [5.972, 8.356, 9.021], [3.092, 10.142, 5.408], [4.138, 3.494, 8.669], [0.665, 2.143, 17.258], [0.197, 8.343, 21.291], [0.246, 10.094, 23.246], [1.083, 10.165, 19.318], [1.612, 10.092, 21.771], [3.556, 1.245, 17.57], [4.098, 3.112, 19.204], [6.86, 3.086, 21.79], [0.131, 8.192, 19.198], [5.449, 1.34, 21.301], [2.694, 3.233, 17.649], [1.411, 3.024, 19.605], [9.452, 4.837, 22.882], [6.07, 0.707, 14.674], [8.304, 10.09, 23.311], [0.014, 4.798, 19.135], [3.249, 3.179, 15.736], [7.972, 4.836, 21.503], [9.355, 3.135, 19.569], [6.86, 6.587, 21.789], [3.047, 10.09, 23.306], [8.306, 6.59, 23.311], [1.611, 3.092, 21.769], [6.527, 10.111, 19.623], [5.14, 8.335, 19.218], [2.741, 6.445, 15.861], [6.485, 8.252, 17.721], [6.864, 10.088, 21.785], [1.257, 8.132, 17.554], [3.969, 10.053, 19.397], [5.49, 3.086, 23.262], [5.445, 4.835, 21.303], [1.61, 6.592, 21.771], [2.726, 8.343, 21.487], [9.434, 6.505, 19.332], [7.975, 8.338, 21.498], [9.45, 8.339, 22.881], [5.276, 4.861, 19.175], [3.812, 8.323, 17.608], [5.446, 8.331, 21.303], [8.305, 3.086, 23.315], [9.453, 1.339, 22.88], [5.491, 6.584, 23.262], [2.598, 9.872, 17.59], [0.195, 4.841, 21.29], [5.022, 1.272, 19.221], [8.206, 9.622, 15.911], [6.746, 4.908, 17.788], [0.248, 3.092, 23.247], [7.915, 2.992, 18.173], [6.577, 3.064, 19.684], [4.194, 4.84, 22.884], [5.49, 10.088, 23.252], [2.692, 6.541, 17.872], [1.404, 6.583, 19.655], [2.729, 1.34, 21.485], [8.919, 8.716, 18.414], [4.194, 8.339, 22.884], [10.262, 8.509, 14.656], [6.609, 6.615, 19.71], [0.075, 1.511, 19.207], [2.725, 4.844, 21.487], [0.246, 6.59, 23.248], [7.569, 10.02, 17.749], [0.2, 1.346, 21.289], [4.195, 1.339, 22.882], [4.104, 6.557, 19.407], [8.837, 1.015, 18.384], [7.977, 1.338, 21.495], [7.888, 6.694, 18.049], [3.048, 3.091, 23.298], [3.048, 6.593, 23.303], [4.204, 5.026, 15.237], [6.105, 3.874, 15.39], [8.128, 4.763, 15.492], [9.103, 4.648, 17.602], [4.023, 4.921, 17.511], [2.079, 8.739, 12.847], [1.446, 4.86, 17.752], [0.732, 10.475, 13.401], [5.108, 1.979, 15.819], [10.344, 1.239, 14.838], [8.413, 6.873, 16.088], [2.738, 3.777, 11.529], [6.327, 1.401, 17.608], [8.061, 0.725, 14.55], [8.994, 8.278, 15.479], [1.74, 7.985, 14.892], [0.143, 4.639, 13.995], [2.244, 9.886, 15.678], [4.788, 6.221, 13.606]]}, "run_times": ["melt and quench of 2 cells with the learned potential PET-MAD, 64 runs (163 atoms): 3,358 to 9,322 s each on 4 vCPUs (AMD EPYC).", "r²SCAN relaxation in VASP, 128 runs (163 atoms): 1,114 to 22,033 s each on 16 vCPUs (AMD EPYC, Intel Xeon).", "HSE06 single point in VASP, 4 runs (163 atoms): 1,211 to 2,397 s each on 16 vCPUs (AMD EPYC, Intel Xeon)."]}